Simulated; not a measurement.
{"formula": "MgFe2SbO6", "space_group": "P1", "property": "refractive index and optical absorption", "method": {"name": "r²SCAN+U by independent particles, moved to HSE06's gap, without excitons, local fields, phonons or spin–orbit coupling", "program": "dft", "known_error": "We have no test on magnets, and in our tests on 54 other crystals with direct gaps over 1.2 eV, it missed the refractive index measured below the gap by 3% on average."}, "notes": ["In a magnet one shift for all transitions is crude, and those within an ion's own shell, which colour many such crystals, are missing. If p, d or f levels of Sb form a band edge, spin–orbit coupling mixes them, which can brighten a weak or forbidden transition, though not one that parity forbids.", "The onsets share the error of HSE06's gap. In our tests on 44 magnetic insulators of 3d metals, HSE06 missed the measured gap, mostly an edge of absorption, by 0.7 eV on average, and was usually too wide.", "The remaining notes are on the crystal's structure and ground state.", "In our tests on oxides, the gap in r²SCAN with a U missed measured ones by 0.5 eV on average, and was about as often too wide as too narrow.", "r²SCAN+U can choose the wrong magnetic order, or give one to a crystal that really has none.", "With a U, an order of the d orbitals can distort a crystal far more than it really does."], "caution": "The crystal's structure or ground state is in some doubt; see the notes after the results.", "values": {"refractive_index_at_long_wavelengths": 2.09, "electronic_permittivity": 4.38, "refractive_index_at_589_nm": 2.23, "refractive_index_at_589_nm_by_polarisation": {"at 42° from a": 2.2, "at 27° from b": 2.23, "at 52° from a": 2.25}, "birefringence_at_long_wavelengths": 0.018, "birefringence_at_589_nm": 0.041, "abbe_number": null, "onset_of_direct_absorption_at_1_per_μm_eV": 2.67, "onset_above_band_gap_eV": 1.22, "onset_of_direct_absorption_at_10_per_μm_eV": 2.85, "direct_absorption_at_589_nm_per_μm": 0, "efficiency_of_an_ideal_solar_cell_0.5_μm_thick_by_direct_absorption_percent": 5.1}, "structure": {"cell": {"a": 5.172, "b": 5.215, "c": 5.487, "alpha": 61.87, "beta": 62.41, "gamma": 60.36}, "sites": [["Mg", "1a", 0, 0, 0], ["Fe", "1a", 0.2135, 0.2055, 0.3613], ["Fe", "1a", 0.7096, 0.7097, 0.8688], ["Sb", "1a", 0.5047, 0.5047, 0.4846], ["O", "1a", 0.1153, 0.7743, 0.6918], ["O", "1a", 0.3134, 0.6106, 0.1888], ["O", "1a", 0.4134, 0.1139, 0.6874], ["O", "1a", 0.6157, 0.8828, 0.1936], ["O", "1a", 0.7769, 0.415, 0.696], ["O", "1a", 0.8898, 0.305, 0.1978]], "relaxed_in": "r²SCAN+U (U = 2.5 eV on Fe)", "starting_structure": "a calculated one from the Alexandria database"}, "ground_state": {"method": "r²SCAN+U", "program": "dft", "energy_above_hull_meV_per_atom": 43, "magnetic_order": "ferrimagnetic"}, "notes_on_the_results": {"notes": ["Every transition is moved up by 0.48 eV, which makes the least direct gap 2.20 eV, as in HSE06. The band gap in HSE06 is 1.45 eV, and without a phonon or the flip of a spin nothing is absorbed between the two.", "The transition across r²SCAN+U's least direct gap, at Γ, is weak: its Kane energy 2|p|²/m is 0.05 eV, as a mean over polarisations. The first transition at that point whose mean Kane energy is 1 eV or more lies 2.47 eV higher.", "Direct absorption that is under 1 per μm, but can still matter in a thick piece, begins at the least direct gap of 2.20 eV.", "The polarisations' onsets lie close together: their spread, from where one reaches 1 per μm to where all do, is 0.03 eV.", "Up to 9 eV, the mean ε₂, smoothed by 0.1 eV, has peaks of 2.5 at 3.0 eV, 1.8 at 3.7 eV, 3.2 at 5.1 eV and 2.4 at 7.8 eV.", "The mean index rises by 0.1938 from 656 to 486 nm, for an Abbe number of 6.3, which doesn't count, since the crystal absorbs at or near those wavelengths.", "Sunlight (AM1.5G) offers 31.0 mA/cm² above the band gap of 1.45 eV, of which a film 500 nm thick on a mirror, with no reflection at its front, absorbs 5.1 by direct transitions. With only the radiative loss of a perfect absorber with that gap, a film's efficiency would be 5.1%.", "The remaining notes are on the crystal's structure and ground state.", "The crystal's structure is within 0.1 Å of space group R3.", "The crystal's relaxation began in space group R3 with 10 atoms in the primitive cell, and didn't keep that symmetry."]}, "run_times": {"this_property": ["HSE06 single point with band energies, 2 runs (10 atoms, 4×4×4 k-mesh, bands at 4 k-points, spin-polarised): 39 to 42 s each on 16 vCPUs (AMD EPYC).", "PBEsol+U single point, 2 runs (10 atoms, 3×3×3 k-mesh, spin-polarised): 6 to 9 s each on 4 vCPUs (AMD EPYC).", "PBEsol+U search for the lowest filling of the orbitals (10 atoms, 3×3×3 k-mesh, spin-polarised, light settings): 36 s on 4 vCPUs (AMD EPYC).", "r²SCAN+U single point with independent-particle optics (10 atoms, 7×7×7 k-mesh, 84 bands, k·p interpolation between the k-points, spin-polarised): 75 s on 16 vCPUs (AMD EPYC).", "r²SCAN+U single point with independent-particle optics (10 atoms, 7×7×7 k-mesh, 1 k-point for the optics, 24 empty bands, spin-polarised): 85 s on 16 vCPUs (AMD EPYC).", "Together these used 68 vCPU-minutes."]}}